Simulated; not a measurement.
{"property": "how strain changes a point defect's energies", "host": "θ-phase CuAl2", "formula": "CuAl2", "defect": "Y on a site of Cu", "symbol": "Y_Cu", "method": "Plane-wave PAW DFT in our DFT code, in a supercell of 96 sites with 6×6×6 k-points, Methfessel–Paxton smearing of 0.2 eV and the defect's own symmetry, at 0 K and without vibrations, dispersion or spin–orbit coupling. It started on that site and was rattled and relaxed, and no other site was searched. PBEsol relaxed the atoms to 0.005 eV/Å without strain, and to 0.01 at each strain of the series. r²SCAN and RPBE each moved the atoms again, without strain. Each method has its own lattice and elastic constants, and its cutoff's middle is 390 eV in PBEsol, 450 eV in r²SCAN and 390 eV in RPBE. Each relaxed cell was searched for lower electronic states of that symmetry. A strained one starts from the unstrained structure and magnetic order, so another form may come lower under strain. Dipoles come from the stress less the perfect supercell's, averaged over the defect's own symmetry.", "known_error": "On about 4×4×4 k-points the main method (PBEsol, or RPBE in Fe, Co and Ni) missed 63 measured volumes of solutes and vacancies in elemental metals by just over 25% of their mean size on average, with every clear sign right, which narrowly fails a mark that was set beforehand. It was worst in iron and for both vacancies that were checked, whose contractions came out about twice the measured ones. No compound was checked. The series' departures from straight lines depend on the k-mesh, and are unsure.", "definitions": "Strain and stress are positive in tension. The conventional cell's a lies along x and its b in the plane of x and y, and tensors are listed as xx, yy, zz, yz, xz and xy. The elastic dipole is minus the formation energy's slope in the strain, with the atoms' chemical potentials fixed. The relaxation volume is that energy's slope in the pressure, where 1 Å³ is 6.24 meV/GPa. It's the crystal's change of volume at a fixed number of sites. An atom's listed neighbours are only its nearest, and may leave out bonds that are over about a tenth longer. Under biaxial strain the crystal is a film on the named plane with a free face, and under uniaxial stress a bar along the named direction with free sides, both by linear elasticity. Slopes are for the printed orientation under each equivalent plane or direction. The series takes at each sign the one that lowers the energy most, as if the defect could turn.", "notes": ["In this host the slopes under biaxial strain or uniaxial stress may depend on the k-mesh. In three of eight repeats on a finer k-mesh in non-cubic metals, a single defect's slope under biaxial strain or uniaxial stress moved by 12 to 17%, while its volume held.", "At a biaxial strain of -2% in PBEsol, the defect may have changed its form, as an atom moved 0.87 Å and its energy is 23 meV lower than the stresses account for."], "host_crystal": {"space_group": "I4/mcm", "a_b_c_Å": {"PBEsol": [5.999, 5.999, 4.818], "r²SCAN": [6.001, 6.001, 4.8], "RPBE": [6.107, 6.107, 4.913]}, "volume_per_atom_Å3": {"PBEsol": 14.45, "r²SCAN": 14.4, "RPBE": 15.27}, "bulk_modulus_GPa": {"PBEsol": 109, "r²SCAN": 114, "RPBE": 94}, "elastic_constants_in_PBEsol_GPa": {"C11": 186, "C12": 78, "C13": 65, "C33": 194, "C44": 33, "C66": 54}}, "structure_in_PBEsol": {"point_group_within_0.04_Å": "1", "in_words": "One Y lies between the sites, with 1 Cu at 2.62 Å, 4 Al at 2.74 to 2.81 Å and 1 Cu at 2.86 Å. One Al lies between the sites, with 1 Cu at 2.40 Å, 3 Al at 2.47 to 2.52 Å and 1 Cu at 2.66 Å. A site of Cu, which in the perfect crystal has 10 neighbours at a mean 2.53 Å, is empty, with 1 Cu at 2.36 Å, 6 Al at 2.39 to 2.81 Å, 1 Cu at 2.57 Å and 1 Al at 3.15 Å from its middle. A site of Al, which in the perfect crystal has 5 neighbours at a mean 2.59 Å, is empty, with 2 Cu at 2.52 to 2.55 Å, 1 Cu at 2.82 Å and 1 Al at 3.28 Å from its middle. The host's other largest moves are Al by 0.72 Å, Al by 0.61 Å, Al by 0.42 Å and Al by 0.36 Å.", "nearest_atoms_Å": ["Y 0.69 -0.08 0.44", "Al -1.79 -0.19 -0.74", "Cu 1.52 0.55 3.11", "Al 2.46 2.53 1.87", "Cu -1.44 -2.41 -1.60", "Al 3.49 -0.41 1.84", "Al -2.67 2.09 -0.36", "Al -3.76 -1.73 -0.40", "Al 3.61 1.52 -0.45", "Al -2.41 -0.37 -3.18", "Cu -1.41 -2.32 0.80", "Cu 1.77 0.72 -1.81", "Al 0.64 2.78 -0.44", "Al 0.75 -1.88 2.50", "Al 2.79 -1.47 -0.70", "Al -0.50 1.83 2.12"]}, "elastic_dipole_eV": {"PBEsol": [12.9, 15.3, 25.4, 1.9, -2.9, -0.8], "r²SCAN": [14.8, 17.3, 29.0, 2.1, -3.2, -0.1], "RPBE": [12.6, 14.6, 23.5, 1.6, -2.6, -0.4]}, "relaxation_volume_Å3": {"PBEsol": 26.4, "r²SCAN": 28.9, "RPBE": 28.9}, "slopes_of_the_formation_energy": {"meV_per_%_of_biaxial_strain": {"(0 0 1)": {"PBEsol": -112, "r²SCAN": -123, "RPBE": -122}}, "meV_per_%_of_strain_under_uniaxial_stress": {"[1 0 0]": {"PBEsol": -20, "r²SCAN": -21, "RPBE": -26}, "[0 1 0]": {"PBEsol": -53, "r²SCAN": -56, "RPBE": -52}}}, "agreement_of_the_methods": "Each of the defect's volumes and slopes has 3 methods. Of the 4 that aren't close to zero, they agree on every sign, and their range is a median 9% of the largest size. With PBEsol in VASP at 600 eV, on the same lattice, elastic constants and k-points, the relaxation volume of the defect is 27.2 Å³ against 26.4, which differs by 6% of the host's volume per atom. Its dipole's components change by up to 0.8 eV and its principal values by 0.8, of at most 26.4.", "series_in_PBEsol": {"hydrostatic_pressure": {"volume_change_%": [-1.5, 0.0, 1.5], "pressure_GPa": [1.69, 0.0, -1.58], "defect": {"change_in_formation_energy_meV": [273, 0, -266], "mean_distance_from_Y_to_its_2_nearest_Cu_Å": [2.722, 2.741, 2.762]}}, "biaxial_strain_on_(0 0 1)": {"strain_%": [-2.0, -1.0, 0.0, 1.0, 2.0], "stress_GPa": [-4.53, -2.26, 0.0, 2.13, 4.16], "volume_change_per_unit_strain": 1.33, "defect": {"change_in_formation_energy_meV": [210, 124, 0, -110, -232], "mean_distance_from_Y_to_its_2_nearest_Cu_Å": [2.725, 2.744, 2.741, 2.736, 2.73]}}, "uniaxial_stress_along_[1 0 0]_unless_another_is_named": {"strain_%": [-1.0, 0.0, 1.0], "stress_GPa": [-1.43, 0.0, 1.45], "volume_change_per_unit_strain": 0.44, "defect": {"direction": ["[1 0 0]", null, "[0 1 0]"], "change_in_formation_energy_meV": [26, 0, -49], "mean_distance_from_Y_to_its_2_nearest_Cu_Å": [2.74, 2.741, 2.737]}}}, "run_times": ["PBEsol relaxation, in our DFT code (96 atoms): 69 s on 32 vCPUs (AMD EPYC 9755).", "PBEsol relaxation and search for lower states of the perfect supercell, in our DFT code (96 atoms): 37 s on 32 vCPUs (AMD EPYC).", "PBEsol relaxation and search for lower states, in our DFT code, in which at least one calculation stopped for want of memory (96 atoms): 480 s on 32 vCPUs (Intel Xeon).", "PBEsol relaxation and search for lower states, in our DFT code, 2 runs (96 atoms): 447 to 813 s each on 32 vCPUs (AMD EPYC, Intel Xeon).", "PBEsol relaxations and searches for lower states under strain of the perfect supercell, in our DFT code, 4 runs (96 atoms): 70 to 208 s each on 32 vCPUs (AMD EPYC, Intel Xeon).", "PBEsol relaxations and searches for lower states under strain, in our DFT code, in which at least one calculation stopped for want of memory, 3 runs (96 atoms): 422 to 1,487 s each on 32 vCPUs (Intel Xeon).", "PBEsol relaxations and searches for lower states under strain, in our DFT code, 3 runs (96 atoms): 1,424 to 3,909 s each on 32 vCPUs (AMD EPYC, Intel Xeon).", "r²SCAN relaxation and search for lower states of the perfect supercell, in our DFT code (96 atoms): 51 s on 32 vCPUs (AMD EPYC).", "r²SCAN relaxation and search for lower states, in our DFT code, in which at least one calculation stopped for want of memory (96 atoms): 892 s on 32 vCPUs (AMD EPYC).", "r²SCAN relaxation and search for lower states, in our DFT code (96 atoms): 931 s on 32 vCPUs (AMD EPYC).", "RPBE relaxation and search for lower states of the perfect supercell, in our DFT code (96 atoms): 33 s on 32 vCPUs (AMD EPYC).", "RPBE relaxation and search for lower states, in our DFT code, in which at least one calculation stopped for want of memory (96 atoms): 466 s on 32 vCPUs (Intel Xeon).", "RPBE relaxation and search for lower states, in our DFT code (96 atoms): 1,668 s on 32 vCPUs (Intel Xeon)."]}